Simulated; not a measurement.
{"formula": "Sc3MoAl8", "space_group": "R3m", "property": "electric field gradients and quadrupole couplings", "method": {"name": "r²SCAN", "program": "dft", "known_error": "In our tests on 74 crystals, 83 quadrupole couplings of various elements lay typically 10% from the measured ones, and within 25% four times in five, though small ones can be far off."}, "notes": ["The gradients are for atoms at rest. Vzz is the tensor's principal value of largest size. A coupling is the size of eQVzz/h, for the isotope's tabulated quadrupole moment Q (Stone, IAEA, INDC(NDS)-0833, 2021). A site's number counts its element's sites in the structure's order."], "caution": "Some of these results are doubtful; see the notes after them.", "structure": {"cell": {"a": 5.232, "c": 25.781}, "sites": [["Sc", "3a", 0, 0, 0], ["Sc", "3a", 0, 0, 0.1259], ["Sc", "3a", 0, 0, 0.5048], ["Mo", "3a", 0, 0, 0.6251], ["Al", "3a", 0, 0, 0.3138], ["Al", "3a", 0, 0, 0.8142], ["Al", "9b", 0.166, 0.834, 0.8992], ["Al", "9b", 0.1672, 0.8328, 0.3953]], "relaxed_in": "r²SCAN", "starting_structure": "a calculated one from the Alexandria database"}, "values": {"sites": {"Sc1": {"Vzz_1e21_V_per_m2": 0.25, "asymmetry": 0.0, "isotope": "45Sc", "quadrupole_coupling_size_MHz": 1.31, "highest_NQR_line_MHz": 0.28}, "Sc2": {"Vzz_1e21_V_per_m2": -0.43, "asymmetry": 0.0, "isotope": "45Sc", "quadrupole_coupling_size_MHz": 2.31, "highest_NQR_line_MHz": 0.496}, "Sc3": {"Vzz_1e21_V_per_m2": -0.87, "asymmetry": 0.0, "isotope": "45Sc", "quadrupole_coupling_size_MHz": 4.64, "highest_NQR_line_MHz": 0.993}, "Mo": {"Vzz_1e21_V_per_m2": 0.47, "asymmetry": 0.0, "isotope": "95Mo", "quadrupole_coupling_size_MHz": 0.249, "highest_NQR_line_MHz": 0.075}, "Al1": {"Vzz_1e21_V_per_m2": -0.53, "asymmetry": 0.0, "Vzz_axis": "along c", "isotope": "27Al", "quadrupole_coupling_size_MHz": 1.87, "highest_NQR_line_MHz": 0.562}, "Al2": {"Vzz_1e21_V_per_m2": 0.89, "asymmetry": 0.0, "Vzz_axis": "along c", "isotope": "27Al", "quadrupole_coupling_size_MHz": 3.15, "highest_NQR_line_MHz": 0.945}, "Al3": {"Vzz_1e21_V_per_m2": -0.41, "asymmetry": 0.5, "Vzz_axis": "at 76° to its shortest bond (to Al)", "isotope": "27Al", "quadrupole_coupling_size_MHz": 1.44, "highest_NQR_line_MHz": 0.413}, "Al4": {"Vzz_1e21_V_per_m2": -0.75, "asymmetry": 0.51, "Vzz_axis": "at right angles to c", "isotope": "27Al", "quadrupole_coupling_size_MHz": 2.64, "highest_NQR_line_MHz": 0.758}}}, "ground_state": {"method": "r²SCAN", "program": "dft", "energy_above_hull_meV_per_atom": 71, "magnetic_order": "none"}, "notes_on_the_results": {"notes": ["By Löwdin's projections, Al1's p orbital along the axis of Vzz holds 0.71 electrons, and the two across it 0.82 each on average; Al2's p orbital along the axis of Vzz holds 0.68 electrons, and the two across it 0.89 each on average; Al4's p orbital along the axis of Vzz holds 0.89 electrons, and the two across it 0.77 each on average. These counts move charge from anions to cations, so they compare only between sites with like neighbours, and to about 0.03 electron. In our tests such counts followed large changes of a gradient, but not always those of about 10%.", "At Sc1, Sc2, Sc3 and Mo, a coarser mesh of k-points may change the gradient by up to a quarter, or by 0.04 × 10²¹ V/m² where it is small."]}, "run_times": {"this_property": ["r²SCAN single point with electric field gradients (12 atoms, 864 k-points): 10 s on 16 vCPUs (AMD EPYC).", "r²SCAN single point with electric field gradients (12 atoms, 500 k-points): 18 s on 4 vCPUs (AMD EPYC).", "r²SCAN single point (12 atoms, 500 k-points): 29 s on 4 vCPUs (Intel Xeon).", "Together these used 5.8 vCPU-minutes."]}}